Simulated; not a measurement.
{"formula": "CdZnSe2", "space_group": "I-42d", "property": "point defect", "of": {"defect": "Se on Zn's site"}, "method": {"name": "r²SCAN+rVV10 supercell at one k-point, searched from several starting structures in PBEsol, corrected for its size, and set against HSE06's band edges", "program": "VASP 6.6.1, with our DFT code for the band edges and the permittivity, and pydefect 0.10.1 for the correction", "known_error": "This sort of defect wasn't checked systematically, but donors' levels deeper than 0.1 eV were 0.4 eV from measured ones on average, and anion vacancies' 0.6 eV; formation energies were 0.5 eV off for Schottky and Frenkel pairs, nearly all in halides, and a like calculation of neutral oxygen vacancies was 0.8 eV off."}, "notes": ["Charges from +4 to −2 were calculated, in a supercell of 48 atoms whose images lie 11.0 Å apart. There, at one mean-value k-point, away from Γ, VASP relaxed 22 defect structures with PBEsol, and then, with r²SCAN+rVV10, the best at each charge that the defect held. A relaxation stops, often at its first step in the second functional, once it is predicted to gain under 4 meV more in the first or 8 meV in the second, and that gain is counted. One that runs out of steps may have up to 50 meV left. The size correction (after Kumagai and Oba) uses a static permittivity of 9.7.", "The remaining notes are on the crystal's structure and ground state.", "The gap in r²SCAN+rVV10 is typically 20 to 30% too narrow, by our tests."], "caution": "Some of these results are doubtful; see the notes after them.", "values": {"host_band_gap_eV": 1.9, "stable_charges": [2, 1, 0, -1, -2], "transition_levels": [{"charges": "+2/+1", "above_valence_band_eV": 0.18, "below_conduction_band_eV": 1.72}, {"charges": "+1/0", "above_valence_band_eV": 0.54, "below_conduction_band_eV": 1.36}, {"charges": "0/-1", "above_valence_band_eV": 1.7, "below_conduction_band_eV": 0.21}, {"charges": "-1/-2", "above_valence_band_eV": 1.75, "below_conduction_band_eV": 0.15}], "formation_energy_with_fermi_level_at_valence_band_top_eV": {"+2": 0.91, "+1": 1.09, "0": 1.63, "-1": 3.33, "-2": 5.08}, "formation_energy_with_fermi_level_in_mid_gap_eV": 1.63, "growth_for_these_energies": {"favours_the_defect": "most", "chemical_potentials_from_elements_at_0_K_eV": {"Se": 0.0, "Zn": -1.66}, "in_equilibrium_with": ["elemental Se", "solid ZnSe from the Materials Project"]}, "opposite_growth": {"chemical_potentials_from_elements_at_0_K_eV": {"Se": -1.45, "Zn": -0.2}, "in_equilibrium_with": ["elemental Cd", "solid CdSe from the Materials Project", "solid ZnSe from the Materials Project"], "adds_to_formation_energy_eV": 2.91}, "unpaired_electrons": {"+2": 0, "+1": 1, "0": 0, "-1": 1, "-2": 0}, "capture_of_a_carrier": {"charge_before": 1, "captures": "electron", "zero_phonon_line_eV": 1.36, "relaxation_energy_eV": 0.55, "mean_phonon_energy_meV": 20, "huang_rhys_factor": 27.6, "classical_barrier_to_nonradiative_capture_eV": 0.3, "emission_peak_if_radiative_eV": 0.81, "emission_width_at_300_K_eV": 0.41}}, "structure": {"cell": {"a": 5.895, "c": 11.604}, "sites": [["Cd", "4a", 0, 0, 0], ["Zn", "4b", 0, 0, 0.5], ["Se", "8d", 0.278, 0.25, 0.125]], "relaxed_in": "r²SCAN+rVV10", "starting_structure": "a calculated one from the Alexandria database"}, "ground_state": {"method": "r²SCAN+rVV10", "program": "our DFT code", "energy_above_hull_meV_per_atom": 4, "magnetic_order": "none"}, "notes_on_the_results": {"notes": ["Aligned by the mean electrostatic potential, HSE06's valence-band top lies 0.30 eV below r²SCAN+rVV10's, and its conduction-band bottom 0.25 eV above r²SCAN+rVV10's, whose gap is 1.35 eV with the supercell's settings. Unless it is said below, a deep level stays put while those edges move, so its depth changes by that edge's shift.", "At a charge of +2, it has 4 Se at 2.54 to 2.59 Å, where Zn had 4 Se at 2.45 Å. At a charge of +1, with one unpaired electron and 80% of the atoms' spin on two Se, it has 4 Se at 2.54 to 3.00 Å, where Zn had 4 Se at 2.45 Å, and lies 0.5 Å off the site. At a charge of 0, it has 3 Se at 2.52 to 2.59 Å, where Zn had 4 Se at 2.45 Å (of which 1 Se is now 3.31 Å away), and lies 0.9 Å off the site. At a charge of −1, with one unpaired electron and 54% of the atoms' spin on one Se, it has 2 Se at 2.44 to 2.77 Å and 1 Cd at 2.84 Å, where Zn had 4 Se at 2.45 Å (of which 2 Se are now 2.99 to 3.41 Å away), and lies 1.3 Å off the site, and one Se atom has moved 1.0 Å away from the defect's site. At a charge of −2, it has 2 Se at 2.49 to 2.84 Å, 1 Zn at 2.57 Å and 1 Cd at 2.71 Å, where Zn had 4 Se at 2.45 Å (of which 2 Se are now 3.55 to 3.58 Å away), and lies 1.8 Å off the site, and one Se atom has moved 1.5 Å away from the defect's site.", "These energies put the crystal 4 meV per atom above its competing phases of other formulas, which is within the functional's error, so it is taken as level with them, which narrows the chemical potentials' range or fixes them.", "At a charge of +1 the defect can capture an electron from the conduction-band bottom, which frees 1.36 eV. The atoms then move, by 5.0 amu^½ Å in mass-weighted distance, and give 0.55 eV to phonons, so the emission peaks at 0.81 eV. Of that relaxation, 0.09 eV is the correction for the cell's size, mostly for the ions' polarisation beyond it. The motion and its forces are only those within the cell. By the forces that set off that motion, the phonons' mean energy is 20 meV, and so the Huang–Rhys factor is 28. That makes the band 0.25 eV wide at half its height in the cold, and 0.41 eV at 300 K. The two states' parabolas cross 0.30 eV up, which is the classical barrier to capture without light. Any error in HSE06's gap passes into these energies. Stiff modes rule the phonons' mean energy, so the Huang–Rhys factor is a lower bound. In our tests in GaN, this method's emission peaks were 0.15 to 0.9 eV too low.", "That near the valence-band top, and at so high a charge, (+2/+1) may not lie in the gap at all, given the error of the correction for the cell's size. That near the conduction-band bottom, and at so high a charge, (−1/−2) may not lie in the gap at all, given the error of the correction for the cell's size.", "The level (+2/+1) lies inside r²SCAN's own valence band, and would leave the gap if it moved with that edge to HSE06's. The level (0/−1) lies inside r²SCAN's own conduction band, and would leave the gap if it moved with that edge to HSE06's. The level (−1/−2) lies inside r²SCAN's own conduction band, and would leave the gap if it moved with that edge to HSE06's. The charge −1 is stable by only 0.03 eV, which is within this method's error, so it may not be stable at all. Only the nearest neighbours are listed, so longer bonds may be left out."]}, "run_times": {"this_property": ["Our DFT code, r²SCAN single point, 2 runs (8 atoms): 6 s (75 k-points) and 8 s (200 k-points) on 4 vCPUs (AMD EPYC).", "Our DFT code, r²SCAN single point with band energies, 3 runs (8 atoms): from 6 s (75 k-points, bands at 3 k-points) to 10 s (5×5×5 k-mesh, bands at 4 k-points) on 4 vCPUs (AMD EPYC), summing to 26 s.", "Our DFT code, HSE06 single point (8 atoms, 75 k-points): 26 s on 16 vCPUs (AMD EPYC).", "Our DFT code, r²SCAN DFPT Γ-point phonons, permittivity and Born charges with their ground state (8 atoms, 147 k-points, further k-points of its own for the field's response): 54 s on 16 vCPUs (AMD EPYC).", "pydefect, finite-size charge corrections, 23 runs: 2 to 3 s each on 4 vCPUs (AMD EPYC), summing to 48 s.", "Its runs, timed or not, include those on the perfect crystal, and any on an element, but not those behind its hull of competing phases."]}}